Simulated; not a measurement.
{"formula": "ZnGeO3", "space_group": "R-3", "property": "point defect", "of": {"defect": "Li on Zn's site"}, "method": {"name": "HSE06 supercell at one k-point, with the atoms held where r²SCAN left them after a search in PBEsol, and corrected for its size", "program": "VASP 6.6.1, with our DFT code for the band gap and the permittivities, and pydefect 0.10.1 for the correction", "known_error": "Only two deep acceptors' levels were checked, which were 0.06 and 0.13 eV deeper than measured; it binds localised holes less deeply than our study in r²SCAN, by up to 2 eV in the widest gaps."}, "notes": ["Charges from +1 to −1 were calculated, in a supercell of 80 atoms whose images lie 9.9 Å apart. There, at one mean-value k-point, away from Γ, VASP relaxed eight defect structures with PBEsol, and then, with r²SCAN, the best at each charge that the defect held. A relaxation stops, often at its first step in the second functional, once it is predicted to gain under 4 meV more in the first or 8 meV in the second, and that gain is counted. One that runs out of steps may have up to 50 meV left. The size correction (after Kumagai and Oba) uses a static permittivity of 11.9 to 18.6 by axis.", "This Li has no valence electron left to give once the defect's charge is −1, so at +1 the further holes are on the host's atoms, some of which may have formed a new bond. Only the nearest neighbours are listed, so longer bonds may be left out.", "The remaining notes are on the crystal's structure and ground state.", "The gap in r²SCAN is typically 20 to 30% too narrow, by our tests."], "caution": "Some of these results are doubtful; see the notes after them.", "structure": {"cell": {"a": 4.966, "c": 13.852}, "sites": [["Zn", "6c", 0, 0, 0.1326], ["Ge", "6c", 0, 0, 0.3437], ["O", "18f", 0.015, 0.3765, 0.9237]], "relaxed_in": "r²SCAN", "starting_structure": "a calculated one from the Materials Project"}, "values": {"host_band_gap_eV": 4.42, "stable_charges": [1, 0, -1], "transition_levels": [{"charges": "+1/0", "above_valence_band_eV": 0.51, "below_conduction_band_eV": 3.91}, {"charges": "0/-1", "above_valence_band_eV": 0.62, "below_conduction_band_eV": 3.8}]}, "ground_state": {"method": "r²SCAN", "program": "our DFT code", "energy_above_hull_meV_per_atom": 16, "magnetic_order": "none"}, "notes_on_the_results": {"notes": ["VASP then ran HSE06 on three of the defect's structures and on the perfect cell, with the atoms held. Those are the states that were stable in r²SCAN or might become so, and the hybrid hasn't tested any other charge. The valence-band top is the perfect cell's highest level, moved by r²SCAN's step from its k-point to the true top, and the gap of 4.4 eV is HSE06's by our DFT code.", "As the Fermi level rises through the gap, the defect's charge goes from +1 to 0, then −1. (+1/0) lies 0.51 eV above the valence-band top and 3.91 eV below the conduction-band bottom. (0/−1) lies 0.62 eV above the valence-band top and 3.80 eV below the conduction-band bottom.", "Counting from the valence-band top, the study from r²SCAN's energies, in the same gap, has (+1/0) unsettled at 0.06 eV; (0/−1) at 0.94 eV. That study's energy at a charge of 0 isn't plain r²SCAN's, whose self-interaction tends to spread a carrier. The trapped hole's energy is taken from its orbital, as calculated in the same structure without that carrier.", "At a charge of −1, it has 6 O at 1.98 to 2.32 Å, where Zn had 6 O at 1.99 to 2.30 Å. At a charge of 0, with one unpaired electron and 73% of the atoms' spin on one O, it has 6 O at 1.97 to 2.30 Å, where Zn had 6 O at 1.99 to 2.30 Å. At a charge of +1, it has 6 O at 1.94 to 2.31 Å, where Zn had 6 O at 1.99 to 2.30 Å, and one O atom has moved 1.0 Å off its site.", "At a charge of +1, HSE06 leaves a force of 1.3 eV/Å, net of any in the perfect cell, on an atom, so that state might gain up to some tenths of an eV by relaxing. With self-interaction taken out, the study in r²SCAN traps a hole 0.94 eV from the valence-band top, at a charge of 0. Methods can differ by half an eV or more on such a carrier, even on one structure.", "The charge 0 is stable by only 0.05 eV, which is within this method's error, so it may not be stable at all. In the study in r²SCAN, the last hole at a charge of +1 is bound hardly more deeply, if at all, than one that traps itself in the perfect crystal, which gains 0.40 eV with its self-interaction avoided. So it may belong or pass to the host, and that charge may not be stable. HSE06 often makes so wide a gap too narrow, by a few tenths of an eV or, in the widest, by over 2 eV, so levels may lie further from one edge or both than is given, and one just inside the true gap may be missed.", "The remaining notes are on the crystal's structure and ground state.", "Learned potentials relaxed some other structures of this formula and put them higher, and DFT didn't calculate them, so one may still be lower."]}, "run_times": {"this_property": ["Our DFT code, r²SCAN single point (10 atoms, 98 k-points): 5 s on 4 vCPUs (Intel Xeon 6975P-C).", "Our DFT code, HSE06 single point with band energies (10 atoms, 4×4×4 k-mesh, bands at 1 k-point): 23 s on 16 vCPUs (AMD EPYC).", "Our DFT code, r²SCAN single point with band energies (10 atoms, 6×6×6 k-mesh, bands at 4 k-points): 7 s on 4 vCPUs (Intel Xeon Platinum 8175M).", "Our DFT code, r²SCAN DFPT Γ-point phonons, permittivity and Born charges with their ground state (10 atoms, 98 k-points, further k-points of its own for the field's response): 24 s on 4 vCPUs (AMD EPYC).", "pydefect, finite-size charge corrections, 16 runs: 2 to 3 s each on 4 vCPUs (AMD EPYC), summing to 45 s.", "Its runs, timed or not, include those on the perfect crystal, and the semilocal search for the defect's structures."]}}